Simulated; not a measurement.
{"formula": "BaGeOF4", "space_group": "Pbcm", "property": "lattice thermal conductivity", "of": {"temperature_K": 600}, "method": {"name": "the phonons' Boltzmann equation with three-phonon, four-phonon and isotope scattering, and wave-like tunnelling between branches, on forces from r²SCAN", "program": "The DFT code, phono3py 4.13 and FourPhonon 1.3, with our own scripts for the force constants", "known_error": "In our test of r²SCAN near 300 K on 7 crystals with such strongly damped phonons, it was typically a factor of 1.4 from the measured value, and mostly too low."}, "notes": ["The crystal is taken as perfectly ordered, and any mixing of its elements on one kind of site, as in a solid solution, would usually lower the conductivity, and greatly if their masses differ widely.", "The conductivity is a mean over directions, for the perfect lattice as it is at 0 K, whether or not that survives to this temperature.", "The force constants were fitted to the forces in 50 randomly displaced supercells, with Born charges found by perturbation theory with r²SCAN.", "The strongest bonds set the cubic forces' share, which says little of a loosely held atom.", "The carriers' medians are weighted by the heat that each mode carries, and that of the free path needn't be the product of the other two. These medians follow whichever modes still carry the heat, so more scattering can raise them.", "The carriers' speed along a direction is only its part that way, and the figures that name no direction are of the mean.", "Branches are counted from the lowest at each wavevector.", "The phonons' mesh has 243 wavevectors, and a listed mode's share of the heat is that of all its equivalent wavevectors together. The modes nearest Γ also stand for the longer waves that the mesh misses, so their shares, and those of the lowest frequencies, depend on the mesh. The four-phonon rates are sampled at random, so the lifetime and share of a mode that is scattered mostly that way can be far off.", "Tunnelling between branches is in the conductivity, and is left out of the shares of the heat and of the medians.", "An element's sites are numbered in the order in which the structure lists them.", "Wavevectors q are in the reciprocal axes of the conventional cell.", "The remaining notes are on the crystal's structure and ground state.", "The gap of a halide in r²SCAN is typically 25 to 35% too narrow, by our tests."], "caution": "Some of these results are doubtful; see the notes after them.", "structure": {"cell": {"a": 5.304, "b": 13.34, "c": 5.34}, "sites": [["Ba", "4d", 0.2362, 0.1008, 0.25], ["Ge", "4d", 0.1994, 0.8234, 0.25], ["O", "4c", 0.941, 0.25, 0], ["F", "4d", 0.0809, 0.4093, 0.25], ["F", "4d", 0.4902, 0.2689, 0.25], ["F", "8e", 0.321, 0.5837, 0.517]], "relaxed_in": "r²SCAN", "starting_structure": "a guess, made by putting other elements into another crystal's structure, and relaxing or resizing it with learned potentials"}, "values": {"conductivity_W_per_m_K": 1.4, "conductivity_by_axis_W_per_m_K": {"a": 0.92, "b": 1.2, "c": 2.2}, "isotopically_pure_conductivity_W_per_m_K": 1.4, "conductivity_in_100_nm_grains_W_per_m_K": 1.3, "conductivity_by_axis_within_one_100_nm_grain_W_per_m_K": {"a": 0.8, "b": 1.1, "c": 2.0}, "frequency_below_which_heat_is_carried_in_100_nm_grains_cm-1": {"50%": 62, "90%": 519}, "percent_of_heat_by_the_lowest_three_branches_in_100_nm_grains": 39, "lattice_thermal_diffusivity_mm2_per_s": 0.49, "isochoric_heat_capacity_MJ_per_m3_K": 2.89, "heat_carriers": {"median_free_path_nm": 4.6, "median_speed_km_per_s": 2.3, "median_lifetime_ps": 2.1, "percent_of_heat_capacity_that_carries_half_the_heat": 1.4}, "heat_carriers_along_the_best_direction": {"median_speed_km_per_s": 2.1, "median_lifetime_ps": 1.1, "percent_of_heat_capacity_that_carries_half_the_heat": 2.6}, "heat_carriers_along_the_worst_direction": {"median_speed_km_per_s": 1.7, "median_lifetime_ps": 4.2, "percent_of_heat_capacity_that_carries_half_the_heat": 0.18}, "frequency_below_which_heat_is_carried_cm-1": {"50%": 55, "90%": 437}, "percent_of_heat_by_frequency_cm-1": {"0 to 100": 70, "100 to 200": 10, "200 to 300": 5, "300 to 400": 4, "400 to 500": 2, "500 to 600": 3, "600 to 700": 1, "700 to 800": 4, "over 800": 1}, "percent_of_heat_by_branch": {"1": 14, "2": 18, "3": 12, "4": 6, "5": 13, "6": 1, "7 to 84": 37}, "modes_that_carry_the_most_heat": [{"branch": 3, "at": "q = (1/9, 0, 0)", "equivalent_wavevectors": 2, "frequency_cm-1": 27, "speed_km_per_s": 3.8, "lifetime_ps": 18, "percent_of_heat": 3.8}, {"branch": 5, "at": "q = (0, 1/3, 1/9)", "equivalent_wavevectors": 4, "frequency_cm-1": 52, "speed_km_per_s": 4.3, "lifetime_ps": 4.8, "percent_of_heat": 2.7}, {"branch": 2, "at": "q = (0, 0, 1/9)", "equivalent_wavevectors": 2, "frequency_cm-1": 17, "speed_km_per_s": 2.5, "lifetime_ps": 26, "percent_of_heat": 2.4}, {"branch": 5, "at": "q = (1/9, 1/3, 0)", "equivalent_wavevectors": 4, "frequency_cm-1": 51, "speed_km_per_s": 4.0, "lifetime_ps": 4.4, "percent_of_heat": 2.1}, {"branch": 5, "at": "q = (1/9, 1/3, 1/9)", "equivalent_wavevectors": 8, "frequency_cm-1": 57, "speed_km_per_s": 3.8, "lifetime_ps": 2.8, "percent_of_heat": 2.1}, {"branch": 3, "at": "q = (0, 0, 1/9)", "equivalent_wavevectors": 2, "frequency_cm-1": 36, "speed_km_per_s": 4.4, "lifetime_ps": 7.3, "percent_of_heat": 2.1}, {"branch": 1, "at": "q = (0, 1/3, 0)", "equivalent_wavevectors": 2, "frequency_cm-1": 20, "speed_km_per_s": 2.2, "lifetime_ps": 19, "percent_of_heat": 1.9}, {"branch": 5, "at": "q = (0, 1/3, 0)", "equivalent_wavevectors": 2, "frequency_cm-1": 44, "speed_km_per_s": 4.5, "lifetime_ps": 4.8, "percent_of_heat": 1.9}], "heat_capacity_weighted_anharmonic_linewidth_percent_of_frequency": 5.8, "cubic_forces_at_classical_thermal_displacements_percent_of_harmonic": 23, "four_phonon_percent_of_heat_carrying_phonons_scattering": 17, "tunnelling_percent_of_conductivity": 28}, "ground_state": {"method": "r²SCAN", "program": "dft", "energy_above_hull_meV_per_atom": 0, "magnetic_order": "none"}, "notes_on_the_results": {"notes": ["The conductivity would be 16% higher without four-phonon scattering, and unchanged in the relaxation-time approximation.", "Our own correction for the longest sound waves, which phono3py's mesh samples poorly, gives 10% of the conductivity.", "The grains' walls are taken to scatter every phonon. The conductivity in grains includes 0.40 W/(m K) of tunnelling, which was calculated again with the walls' scattering added to the modes' widths. The values by axis within one grain include tunnelling.", "Tunnelling isn't calculated again for the mean values without four-phonon scattering and with one isotope of each element, but is held at 0.40 W/(m K).", "By the fitted force constants, the lowest optical mode at Γ is 44 cm⁻¹, moving the atoms mostly along a, with 44% of its kinetic energy on Ba, 27% on Ge and 23% on F; and the lowest mode of the waves that double the cell, at q = (0, 1/2, 0), is 29 cm⁻¹, moving the atoms mostly along a, with 46% of its kinetic energy on Ba, 25% on Ge and 24% on F (12% on F3). Under 40 cm⁻¹ the fit can be off by tens of cm⁻¹, and can hide a weak instability. A mode can be low because its atoms are heavy, so these shares needn't show which atom is held most loosely.", "At 600 K its phonons are strongly damped. Heat then also shifts their frequencies, which is left out, and can change the value by a third or more.", "A separate calculation of its harmonic spectrum, by frozen waves, found no imaginary mode at its own wavevectors."]}, "run_times": {"this_property": ["Drawing of randomly displaced supercells: 2 s on 4 vCPUs (AMD EPYC).", "r²SCAN single point, 44 runs: from 8 s (140 atoms, 1 k-point) to 51 s (140 atoms, 2×2×2 k-mesh) on 16 vCPUs (AMD EPYC), summing to 11 min.", "r²SCAN single point, 10 runs (84 atoms, 2 k-points): 24 to 28 s each on 4 vCPUs (AMD EPYC), summing to 4.5 min.", "r²SCAN DFPT permittivity and Born charges with their ground state (28 atoms, 36 k-points, further k-points of its own for the field's response): 30 s on 16 vCPUs (AMD EPYC).", "phono3py and FourPhonon, phonon Boltzmann transport with three-phonon scattering and randomly sampled four-phonon processes, after a fit of force constants to given forces (28 atoms, 243 three-phonon q-points): 4.6 min on 16 vCPUs (AMD EPYC).", "Together these used 4.6 vCPU-hours."]}}